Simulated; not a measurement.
{"formula": "MgAl2O4", "space_group": "Fd-3m", "property": "sound speeds, the Debye temperature, and rough estimates of the thermal conductivity", "method": {"name": "Christoffel's equation for sound, starting from the crystal as relaxed in BLYP", "program": "dft", "run_in": "BLYP", "by_quantity": ["Debye temperature, longitudinal speed of sound, transverse speed of sound: BLYP, from the elastic constants"], "in_general": "The elastic constants, from strained cells in the ground state's own method, give the speeds and the Debye temperature. Cahill's model gives the conductivity of a glass, and Slack's formula a rough one for the crystal, with no scattering calculated and the anharmonicity guessed from Poisson's ratio. In our test on 51 measured crystals, with r²SCAN's elastic constants, Slack's was typically off by a factor of 2.6, either way. The ground state's own program gives the stresses. Our own scripts fit the elastic constants to them, and apply the published formulas."}, "structure": {"origin_choice": 2, "cell": {"a": 8.209}, "sites": [["Mg", "8a", 0.125, 0.125, 0.125], ["Al", "16d", 0.5, 0.5, 0.5], ["O", "32e", 0.2636, 0.2636, 0.2636]], "relaxed_in": "BLYP", "starting_structure": "a measured one from the Crystallography Open Database"}, "values": {"longitudinal_sound_speed_of_a_polycrystal_in_km/s": 9.5, "shear_sound_speed_of_a_polycrystal_in_km/s": 5.4, "Debye_mean_of_the_sound_speeds_in_km/s": 5.91, "highest_sound_speed_in_any_direction_in_km/s": 10.36, "lowest_sound_speed_in_any_direction_in_km/s": 4.12, "acoustic_impedance_of_a_polycrystal_in_MRayl": 32.4, "Debye_temperature_from_the_elastic_constants_in_K": 820, "least_lattice_thermal_conductivity_at_300_K_by_Cahill's_model_in_W/(m_K)": 1.62, "lattice_thermal_conductivity_at_300_K_by_Slack's_formula_in_W/(m_K)": 18.2}, "notes_on_the_results": {"notes": ["Sound, from the elastic constants by the DFT code's BLYP: in a polycrystal 9.50 km/s lengthwise and 5.40 in shear, from a bulk modulus of 175 GPa, a shear modulus of 99.7 GPa and a density of 3.42 g/cm³. Its acoustic impedance is 32.4 MRayl.", "The three waves' speeds in km/s are 8.60, 6.48 and 6.48 along a. Over all directions they range from 4.12 to 10.36.", "Debye temperature: 820 K, from a mean speed of 5.91 km/s, which is over the single crystal's directions and weights the slowest waves most.", "Cahill's model gives 1.62 W/(m K) at 300 K for the conductivity that its lattice would have as a glass, which is roughly the least that it could have.", "Slack's formula gives 18 W/(m K) at 300 K, for 14 atoms in the primitive cell and a Grüneisen parameter of 1.55, which is only guessed from Poisson's ratio, 0.26. No scattering of phonons was calculated."]}, "run_times": {"this_calculation": ["BLYP relaxation in a fixed cell for the elastic constants, 2 runs (14 atoms, 5×5×5 k-mesh, 4 steps): 10 to 11 s each on 4 vCPUs (Intel Xeon)."]}}